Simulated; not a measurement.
{"formula": "V4ZnC2Sb", "space_group": "P-6m2", "property": "altermagnetism and spin splitting", "method": {"name": "r²SCAN", "program": "dft", "known_error": "Its classing of a given order agreed with a second analysis for all 137 antiferromagnets in our tests, so it is as sure as the calculated order and structure."}, "notes": ["The values leave out spin–orbit coupling.", "The remaining notes are on the crystal's structure and ground state.", "r²SCAN can give a metal moments that are too large, or that the real one lacks, and can choose the wrong order."], "values": {"is_altermagnet": false, "largest_spin_moment_within_a_sphere_μB": 0.67}, "structure": {"cell": {"a": 3.045, "c": 12.72}, "sites": [["V", "2g", 0, 0, 0.3291], ["V", "2h", "1/3", "2/3", 0.166], ["Zn", "1a", 0, 0, 0], ["C", "2i", "2/3", "1/3", 0.2452], ["Sb", "1d", "1/3", "2/3", 0.5]], "relaxed_in": "r²SCAN", "starting_structure": "a calculated one from the Open Quantum Materials Database"}, "ground_state": {"method": "r²SCAN", "program": "dft", "energy_above_hull_meV_per_atom": 123, "magnetic_order": "antiferromagnetic"}, "notes_on_the_results": {"notes": ["In the calculated order, spins are opposed in 1/3 of the V1–V2 pairs at 2.72 Å and in 2/3 of the V1–V1 pairs at 3.05 Å. An element's sites are numbered as they come in the structure. The real crystal's pattern can be another.", "It isn't an altermagnet, since a translation takes one spin's atoms to the other's, which makes the two spins' bands the same at every k-point. None of the orders that were searched is one."]}}